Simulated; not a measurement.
{"material": "amorphous Ga₂Ti₂O₇ on GaN", "family": "amorphous insulators on GaN and silicon carbide", "design": {"channel": "GaN", "host": "Ti", "guest": "Ga", "share": 0.5, "nitrogen": 0}, "what": "one periodic stack of amorphous Ga₂Ti₂O₇ and GaN(0001), with two interfaces", "formula": "Ga142Ti22H18N120O86", "method": "Quenched from the melt with the learned potential PET-MAD, and partly relaxed in r²SCAN with the channel's inner planes held. The barriers use this stack's line-up, HSE06 edges for the channel, and dielectric-dependent PBE0 edges for the vibrating glass. The channel is two mirrored halves, whose backs are capped with hydrogen and face each other across a gap.", "check_against_measurements": {"summary": "Barriers for holes were compared with 18 photoemission values from three groups, mostly of simple oxides on GaN. A change of insulator within one group's values was 0.63 eV off, against 1.03 eV for predicting no change, but among the metal oxides alone it was hardly better than predicting no change. Barriers for electrons failed the same check (1.6 eV off, no better than no change), and oxynitrides, the interface's own dipole and the other properties are unchecked.", "properties": {"barrier for holes": {"bar": "missed, with an error in a change of 0.63 eV, where 0.5 was allowed and predicting no change gives 1.03", "least_change_taken_as_resolved": "0.65 eV"}}, "failed": {"barrier for electrons": "an error in a change of 1.63 eV, against a bar of 0.50 and 1.60 for predicting no change"}}, "known_limit": "Against 12 measured cases on GaN and SiC, ten of this method's conduction edges were within about 0.8 eV, as often high as low. MgO's was about 3 eV too low, and that of an oxide of Al and Ti 1.5 eV too high. So a change in the barrier for electrons between insulators was no better than predicting none.", "caveats": ["By our own rule, a cell is partly crystallised if its cations' strongest Bragg peak is over half a perfect crystal's. Glassy ones have 0.15 to 0.4 of it, and some lie between.", "The hybrid's gaps of these glasses can miss those of real films by about 2 eV either way. Silica's is 9.9 eV against a measured 8.9 (Afanas'ev and Stesmans, 2000), and MgO's barriers on GaN are 2.3 eV for holes and 0.1 for electrons, against a measured 1.2 and 2.8 (Supardan and colleagues, 2019)."], "against_photoemission": "This very pair wasn't compared. In the check's Ga₂O₃ on GaN, the insulator's conduction edge over the channel's valence edge is 0.38 eV below one group's measured value, and the barrier for holes is within 0.1 eV of one group's measured value. In the check's TiO₂ on GaN, the insulator's conduction edge over the channel's valence edge is 0.53 eV above one group's measured value, and the barrier for holes is 0.34 eV above one group's measured value. This design may miss by another amount.", "quench_ps": 13.8, "partly_crystallised": false, "strongest_bragg_peak_of_the_cations": 0.227, "barriers_ev": {"electrons": 0.974, "holes": 1.233}, "r2scan_gap_at_one_k_point_ev": 2.121, "largest_force_left_ev_angstrom": 0.133, "structure_from_learned_potential": {"lattice_angstrom": [[9.567, 5.524, 0.0], [-9.567, 5.524, 0.0], [0.0, 0.0, 47.867]], "sites_fractional": [["Ga", 0.0001, 0.5041, 0.5834], ["Ga", 0.1695, 0.8358, 0.5889], ["Ga", 0.9948, 0.9992, 0.5824], ["Ga", 0.1656, 0.3338, 0.5849], ["Ga", 0.3295, 0.6643, 0.5881], ["Ga", 0.3276, 0.167, 0.5843], ["Ga", 0.5001, 0.5031, 0.5866], ["Ga", 0.6686, 0.8403, 0.5868], ["Ga", 0.4986, 0.0029, 0.5882], ["Ga", 0.6608, 0.3318, 0.5845], ["Ga", 0.8299, 0.6643, 0.5853], ["Ga", 0.8337, 0.1723, 0.5862], ["N", 0.1696, 0.6717, 0.573], ["N", 0.3318, 0.0005, 0.5732], ["N", 0.1632, 0.1664, 0.5709], ["N", 0.3334, 0.5027, 0.5732], ["N", 0.496, 0.8333, 0.575], ["N", 0.4951, 0.3352, 0.5721], ["N", 0.6658, 0.6722, 0.573], ["N", 0.8305, 0.0051, 0.5716], ["N", 0.6647, 0.1663, 0.5729], ["N", 0.8294, 0.4975, 0.5716], ["N", 0.0004, 0.8311, 0.5738], ["N", 0.0, 0.3358, 0.5722], ["Ga", 0.1682, 0.6683, 0.5322], ["Ga", 0.3331, 0.9993, 0.5324], ["Ga", 0.1668, 0.1671, 0.5309], ["Ga", 0.3338, 0.5009, 0.5322], ["Ga", 0.4992, 0.8333, 0.5331], ["Ga", 0.4992, 0.3338, 0.5316], ["Ga", 0.6663, 0.6677, 0.5322], ["Ga", 0.8322, 0.0007, 0.5314], ["Ga", 0.6662, 0.166, 0.5321], ["Ga", 0.8326, 0.4994, 0.5313], ["Ga", 0.0009, 0.8323, 0.5322], ["Ga", 0.9998, 0.3329, 0.5316], ["N", 0.0, 0.5, 0.5185], ["N", 0.1667, 0.8333, 0.5185], ["N", 0.0, 0.0, 0.5185], ["N", 0.1667, 0.3333, 0.5185], ["N", 0.3333, 0.6667, 0.5185], ["N", 0.3333, 0.1667, 0.5185], ["N", 0.5, 0.5, 0.5185], ["N", 0.6667, 0.8333, 0.5185], ["N", 0.5, 0.0, 0.5185], ["N", 0.6667, 0.3333, 0.5185], ["N", 0.8333, 0.6667, 0.5185], ["N", 0.8333, 0.1667, 0.5185], ["Ga", 0.0, 0.5, 0.4776], ["Ga", 0.1667, 0.8333, 0.4776], ["Ga", 0.0, 0.0, 0.4776], ["Ga", 0.1667, 0.3333, 0.4776], ["Ga", 0.3333, 0.6667, 0.4776], ["Ga", 0.3333, 0.1667, 0.4776], ["Ga", 0.5, 0.5, 0.4776], ["Ga", 0.6667, 0.8333, 0.4776], ["Ga", 0.5, 0.0, 0.4776], ["Ga", 0.6667, 0.3333, 0.4776], ["Ga", 0.8333, 0.6667, 0.4776], ["Ga", 0.8333, 0.1667, 0.4776], ["N", 0.1667, 0.6667, 0.4643], ["N", 0.3333, 1.0, 0.4643], ["N", 0.1667, 0.1667, 0.4643], ["N", 0.3333, 0.5, 0.4643], ["N", 0.5, 0.8333, 0.4643], ["N", 0.5, 0.3333, 0.4643], ["N", 0.6667, 0.6667, 0.4643], ["N", 0.8333, 1.0, 0.4643], ["N", 0.6667, 0.1667, 0.4643], ["N", 0.8333, 0.5, 0.4643], ["N", 0.0, 0.8333, 0.4643], ["N", 1.0, 0.3333, 0.4643], ["Ga", 0.1667, 0.6667, 0.4234], ["Ga", 0.3333, 1.0, 0.4234], ["Ga", 0.1667, 0.1667, 0.4234], ["Ga", 0.3333, 0.5, 0.4234], ["Ga", 0.5, 0.8333, 0.4234], ["Ga", 0.5, 0.3333, 0.4234], ["Ga", 0.6667, 0.6667, 0.4234], ["Ga", 0.8333, 1.0, 0.4234], ["Ga", 0.6667, 0.1667, 0.4234], ["Ga", 0.8333, 0.5, 0.4234], ["Ga", 0.0, 0.8333, 0.4234], ["Ga", 1.0, 0.3333, 0.4234], ["N", 0.0, 0.5, 0.41], ["N", 0.1667, 0.8333, 0.41], ["N", 0.0, 0.0, 0.41], ["N", 0.1667, 0.3333, 0.41], ["N", 0.3333, 0.6667, 0.41], ["N", 0.3333, 0.1667, 0.41], ["N", 0.5, 0.5, 0.41], ["N", 0.6667, 0.8333, 0.41], ["N", 0.5, 0.0, 0.41], ["N", 0.6667, 0.3333, 0.41], ["N", 0.8333, 0.6667, 0.41], ["N", 0.8333, 0.1667, 0.41], ["Ga", 0.0, 0.5, 0.3691], ["Ga", 0.1667, 0.8333, 0.3691], ["Ga", 0.0, 0.0, 0.3691], ["Ga", 0.1667, 0.3333, 0.3691], ["Ga", 0.3333, 0.6667, 0.3691], ["Ga", 0.3333, 0.1667, 0.3691], ["Ga", 0.5, 0.5, 0.3691], ["Ga", 0.6667, 0.8333, 0.3691], ["Ga", 0.5, 0.0, 0.3691], ["Ga", 0.6667, 0.3333, 0.3691], ["Ga", 0.8333, 0.6667, 0.3691], ["Ga", 0.8333, 0.1667, 0.3691], ["N", 0.1667, 0.6667, 0.3558], ["N", 0.3333, 1.0, 0.3558], ["N", 0.1667, 0.1667, 0.3558], ["N", 0.3333, 0.5, 0.3558], ["N", 0.5, 0.8333, 0.3558], ["N", 0.5, 0.3333, 0.3558], ["N", 0.6667, 0.6667, 0.3558], ["N", 0.8333, 1.0, 0.3558], ["N", 0.6667, 0.1667, 0.3558], ["N", 0.8333, 0.5, 0.3558], ["N", 0.0, 0.8333, 0.3558], ["N", 1.0, 0.3333, 0.3558], ["H", 0.3333, 1.0, 0.3344], ["H", 0.1667, 0.1667, 0.3344], ["H", 0.3333, 0.5, 0.3344], ["H", 0.5, 0.8333, 0.3344], ["H", 0.6667, 0.6667, 0.3344], ["H", 0.6667, 0.1667, 0.3344], ["H", 0.8333, 0.5, 0.3344], ["H", 0.0, 0.8333, 0.3344], ["H", 1.0, 0.3333, 0.3344], ["Ga", 0.0013, 0.5018, 0.0003], ["Ga", 0.1704, 0.8358, 0.9996], ["Ga", 0.9997, 0.0032, 0.9971], ["Ga", 0.1673, 0.3349, 0.9992], ["Ga", 0.3339, 0.6675, 0.9998], ["Ga", 0.3348, 0.1666, 0.0002], ["Ga", 0.4984, 0.4968, 0.0006], ["Ga", 0.6663, 0.8303, 0.0002], ["Ga", 0.5026, 0.001, 0.0011], ["Ga", 0.6671, 0.3329, 0.0009], ["Ga", 0.832, 0.6658, 0.9988], ["Ga", 0.8367, 0.1705, 0.0012], ["N", 0.1675, 0.6683, 0.0133], ["N", 0.3347, 0.001, 0.014], ["N", 0.1682, 0.1685, 0.0125], ["N", 0.3338, 0.5009, 0.0135], ["N", 0.5009, 0.8331, 0.0133], ["N", 0.5006, 0.3321, 0.0141], ["N", 0.666, 0.663, 0.0137], ["N", 0.8324, 0.0001, 0.0128], ["N", 0.6684, 0.1679, 0.0139], ["N", 0.8345, 0.5012, 0.0134], ["N", 0.0001, 0.8346, 0.0114], ["N", 0.004, 0.3372, 0.0144], ["Ga", 0.1669, 0.6669, 0.054], ["Ga", 0.3333, 0.0002, 0.0543], ["Ga", 0.1667, 0.167, 0.0535], ["Ga", 0.3331, 0.4999, 0.054], ["Ga", 0.5001, 0.8329, 0.0541], ["Ga", 0.4999, 0.3331, 0.0544], ["Ga", 0.6667, 0.6658, 0.0542], ["Ga", 0.8337, 0.9999, 0.0537], ["Ga", 0.667, 0.167, 0.0545], ["Ga", 0.8338, 0.5006, 0.054], ["Ga", 1.0, 0.8337, 0.0531], ["Ga", 0.0012, 0.3344, 0.0545], ["N", 0.0, 0.5, 0.0676], ["N", 0.1667, 0.8333, 0.0676], ["N", 0.0, 0.0, 0.0676], ["N", 0.1667, 0.3333, 0.0676], ["N", 0.3333, 0.6667, 0.0676], ["N", 0.3333, 0.1667, 0.0676], ["N", 0.5, 0.5, 0.0676], ["N", 0.6667, 0.8333, 0.0676], ["N", 0.5, 0.0, 0.0676], ["N", 0.6667, 0.3333, 0.0676], ["N", 0.8333, 0.6667, 0.0676], ["N", 0.8333, 0.1667, 0.0676], ["Ga", 0.0, 0.5, 0.1085], ["Ga", 0.1667, 0.8333, 0.1085], ["Ga", 0.0, 0.0, 0.1085], ["Ga", 0.1667, 0.3333, 0.1085], ["Ga", 0.3333, 0.6667, 0.1085], ["Ga", 0.3333, 0.1667, 0.1085], ["Ga", 0.5, 0.5, 0.1085], ["Ga", 0.6667, 0.8333, 0.1085], ["Ga", 0.5, 0.0, 0.1085], ["Ga", 0.6667, 0.3333, 0.1085], ["Ga", 0.8333, 0.6667, 0.1085], ["Ga", 0.8333, 0.1667, 0.1085], ["N", 0.1667, 0.6667, 0.1219], ["N", 0.3333, 1.0, 0.1219], ["N", 0.1667, 0.1667, 0.1219], ["N", 0.3333, 0.5, 0.1219], ["N", 0.5, 0.8333, 0.1219], ["N", 0.5, 0.3333, 0.1219], ["N", 0.6667, 0.6667, 0.1219], ["N", 0.8333, 1.0, 0.1219], ["N", 0.6667, 0.1667, 0.1219], ["N", 0.8333, 0.5, 0.1219], ["N", 0.0, 0.8333, 0.1219], ["N", 1.0, 0.3333, 0.1219], ["Ga", 0.1667, 0.6667, 0.1628], ["Ga", 0.3333, 1.0, 0.1628], ["Ga", 0.1667, 0.1667, 0.1628], ["Ga", 0.3333, 0.5, 0.1628], ["Ga", 0.5, 0.8333, 0.1628], ["Ga", 0.5, 0.3333, 0.1628], ["Ga", 0.6667, 0.6667, 0.1628], ["Ga", 0.8333, 1.0, 0.1628], ["Ga", 0.6667, 0.1667, 0.1628], ["Ga", 0.8333, 0.5, 0.1628], ["Ga", 0.0, 0.8333, 0.1628], ["Ga", 1.0, 0.3333, 0.1628], ["N", 0.0, 0.5, 0.1761], ["N", 0.1667, 0.8333, 0.1761], ["N", 0.0, 0.0, 0.1761], ["N", 0.1667, 0.3333, 0.1761], ["N", 0.3333, 0.6667, 0.1761], ["N", 0.3333, 0.1667, 0.1761], ["N", 0.5, 0.5, 0.1761], ["N", 0.6667, 0.8333, 0.1761], ["N", 0.5, 0.0, 0.1761], ["N", 0.6667, 0.3333, 0.1761], ["N", 0.8333, 0.6667, 0.1761], ["N", 0.8333, 0.1667, 0.1761], ["Ga", 0.0, 0.5, 0.217], ["Ga", 0.1667, 0.8333, 0.217], ["Ga", 0.0, 0.0, 0.217], ["Ga", 0.1667, 0.3333, 0.217], ["Ga", 0.3333, 0.6667, 0.217], ["Ga", 0.3333, 0.1667, 0.217], ["Ga", 0.5, 0.5, 0.217], ["Ga", 0.6667, 0.8333, 0.217], ["Ga", 0.5, 0.0, 0.217], ["Ga", 0.6667, 0.3333, 0.217], ["Ga", 0.8333, 0.6667, 0.217], ["Ga", 0.8333, 0.1667, 0.217], ["N", 0.1667, 0.6667, 0.2304], ["N", 0.3333, 1.0, 0.2304], ["N", 0.1667, 0.1667, 0.2304], ["N", 0.3333, 0.5, 0.2304], ["N", 0.5, 0.8333, 0.2304], ["N", 0.5, 0.3333, 0.2304], ["N", 0.6667, 0.6667, 0.2304], ["N", 0.8333, 1.0, 0.2304], ["N", 0.6667, 0.1667, 0.2304], ["N", 0.8333, 0.5, 0.2304], ["N", 0.0, 0.8333, 0.2304], ["N", 1.0, 0.3333, 0.2304], ["H", 0.3333, 1.0, 0.2517], ["H", 0.1667, 0.1667, 0.2517], ["H", 0.3333, 0.5, 0.2517], ["H", 0.5, 0.8333, 0.2517], ["H", 0.6667, 0.6667, 0.2517], ["H", 0.6667, 0.1667, 0.2517], ["H", 0.8333, 0.5, 0.2517], ["H", 0.0, 0.8333, 0.2517], ["H", 1.0, 0.3333, 0.2517], ["Ga", 0.9516, 0.0156, 0.9259], ["O", 0.3021, 0.2275, 0.7193], ["Ti", 0.9999, 0.3503, 0.9431], ["O", 0.5134, 0.0125, 0.9626], ["Ga", 0.8586, 0.1747, 0.7714], ["O", 0.3638, 0.1635, 0.9617], ["O", 0.168, 0.8598, 0.8654], ["O", 0.6929, 0.8946, 0.6239], ["O", 0.7685, 0.5215, 0.7718], ["O", 0.817, 0.9103, 0.6816], ["O", 0.583, 0.9261, 0.8035], ["Ga", 0.3014, 0.8791, 0.8406], ["O", 0.84, 0.1979, 0.6257], ["Ga", 0.1911, 0.9067, 0.6633], ["O", 0.0539, 0.2184, 0.7134], ["O", 0.7925, 0.6163, 0.6221], ["O", 0.9968, 0.1655, 0.6633], ["Ti", 0.6951, 0.6208, 0.7989], ["Ti", 0.3325, 0.5258, 0.9375], ["O", 0.038, 0.6967, 0.9166], ["O", 0.2148, 0.8496, 0.9619], ["Ti", 0.1578, 0.4363, 0.7819], ["O", 0.4474, 0.7347, 0.7341], ["O", 0.0908, 0.0128, 0.9016], ["Ti", 0.5352, 0.1782, 0.8762], ["O", 0.7868, 0.9871, 0.7665], ["Ga", 0.8686, 0.8836, 0.7534], ["O", 0.3269, 0.8543, 0.9172], ["O", 0.0217, 0.9954, 0.7325], ["O", 0.9198, 0.5232, 0.8305], ["O", 0.9881, 0.0146, 0.6206], ["O", 0.1563, 0.2405, 0.8637], ["O", 0.7792, 0.2167, 0.8033], ["O", 0.8643, 0.3762, 0.917], ["O", 0.0555, 0.5067, 0.7694], ["O", 0.0597, 0.4566, 0.6697], ["O", 0.3768, 0.0441, 0.6705], ["O", 0.2645, 0.4166, 0.7488], ["O", 0.7976, 0.2751, 0.7484], ["Ga", 0.9016, 0.5844, 0.6863], ["O", 0.357, 0.8042, 0.6821], ["O", 0.2239, 0.1127, 0.7705], ["O", 0.4944, 0.0333, 0.6259], ["O", 0.8443, 0.8007, 0.788], ["Ti", 0.7966, 0.4848, 0.94], ["O", 0.8706, 0.5574, 0.7237], ["O", 0.8184, 0.8347, 0.9158], ["O", 0.8105, 0.6416, 0.9599], ["O", 0.4652, 0.4609, 0.9623], ["Ti", 0.6802, 0.6955, 0.9356], ["O", 0.6626, 0.5149, 0.8277], ["O", 0.121, 0.0242, 0.6707], ["Ga", 0.9105, 0.3628, 0.8272], ["O", 0.5683, 0.5577, 0.7682], ["O", 0.282, 0.8889, 0.7434], ["O", 0.6541, 0.4828, 0.9204], ["O", 0.0466, 0.2457, 0.7696], ["Ti", 0.1919, 0.7034, 0.9341], ["O", 0.3268, 0.6595, 0.9611], ["O", 0.0763, 0.7151, 0.6741], ["Ti", 0.1711, 0.1981, 0.7442], ["O", 0.509, 0.3401, 0.6672], ["Ti", 0.4734, 0.3266, 0.9379], ["Ga", 0.9046, 0.3653, 0.6446], ["Ga", 0.482, 0.9549, 0.6616], ["Ga", 0.4596, 0.1829, 0.6429], ["O", 0.6149, 0.7251, 0.8145], ["O", 0.2654, 0.9128, 0.8046], ["O", 0.8709, 0.6859, 0.8724], ["Ga", 0.7885, 0.5215, 0.8535], ["O", 0.4988, 0.6314, 0.9206], ["O", 0.5235, 0.5344, 0.7163], ["Ti", 0.3019, 0.9993, 0.7728], ["Ti", 0.6029, 0.1933, 0.7416], ["O", 0.0153, 0.0378, 0.9606], ["O", 0.4874, 0.0621, 0.8424], ["O", 0.0772, 0.3631, 0.8171], ["O", 0.8026, 0.4301, 0.6634], ["O", 0.3487, 0.5982, 0.7863], ["O", 0.6665, 0.3495, 0.962], ["O", 0.5085, 0.5098, 0.6255], ["Ti", 0.6805, 0.5345, 0.7385], ["Ga", 0.7534, 0.912, 0.8049], ["O", 0.7488, 0.6171, 0.678], ["O", 0.3328, 0.3291, 0.9168], ["Ti", 0.3822, 0.0075, 0.942], ["Ga", 0.8921, 0.4744, 0.7553], ["Ga", 0.3971, 0.5519, 0.648], ["O", 0.997, 0.5116, 0.9609], ["O", 0.5954, 0.3445, 0.7282], ["Ga", 0.1535, 0.6432, 0.6459], ["O", 0.6673, 0.7941, 0.9631], ["O", 0.189, 0.8201, 0.6278], ["Ga", 0.111, 0.3372, 0.6839], ["O", 0.5398, 0.6873, 0.6698], ["O", 0.9368, 0.1764, 0.9141], ["Ti", 0.6701, 0.4862, 0.6446], ["O", 0.1626, 0.3669, 0.9607], ["O", 0.5079, 0.1234, 0.7764], ["O", 0.8707, 0.2256, 0.9646], ["O", 0.9023, 0.033, 0.8247], ["Ti", 0.0272, 0.8105, 0.8889], ["O", 0.2982, 0.4099, 0.6748], ["O", 0.6425, 0.0998, 0.8918], ["O", 0.2995, 0.1515, 0.6232], ["Ti", 0.2394, 0.1898, 0.8883], ["Ga", 0.0154, 0.1954, 0.8403], ["Ti", 0.7941, 0.0237, 0.6492], ["Ga", 0.4199, 0.3657, 0.6965], ["Ti", 0.6805, 0.7258, 0.6918], ["O", 0.3727, 0.1871, 0.8685], ["Ga", 0.5868, 0.0896, 0.8098], ["O", 0.175, 0.317, 0.6227], ["O", 0.8993, 0.2561, 0.8583], ["O", 0.4681, 0.1684, 0.916], ["Ti", 0.8206, 0.2244, 0.8938], ["Ti", 0.1309, 0.1496, 0.6385], ["O", 0.6226, 0.323, 0.6226], ["Ga", 0.3942, 0.8573, 0.7197], ["O", 0.6692, 0.0395, 0.6689], ["O", 0.0086, 0.517, 0.6215], ["O", 0.5448, 0.0466, 0.7208], ["O", 0.3397, 0.7395, 0.8397], ["Ga", 0.4517, 0.7391, 0.8137], ["O", 0.3088, 0.6355, 0.6286], ["O", 0.1855, 0.5298, 0.9194], ["O", 0.7578, 0.7365, 0.7295], ["Ga", 0.9963, 0.0397, 0.6957], ["O", 0.6888, 0.3392, 0.8689], ["Ti", 0.4281, 0.5828, 0.7504]]}, "structure_after_r2scan": {"lattice_angstrom": [[9.567, 5.524, 0.0], [-9.567, 5.524, 0.0], [0.0, 0.0, 47.867]], "sites_fractional": [["Ga", 0.0004, 0.5035, 0.5838], ["Ga", 0.1697, 0.8347, 0.5889], ["Ga", 0.9953, 0.9989, 0.5826], ["Ga", 0.166, 0.3332, 0.5852], ["Ga", 0.3298, 0.6634, 0.5883], ["Ga", 0.3278, 0.1663, 0.5846], ["Ga", 0.5002, 0.5021, 0.5867], ["Ga", 0.6687, 0.8394, 0.587], ["Ga", 0.4988, 0.002, 0.5882], ["Ga", 0.6611, 0.3312, 0.5846], ["Ga", 0.8296, 0.6633, 0.5857], ["Ga", 0.8338, 0.1715, 0.5864], ["N", 0.1698, 0.6709, 0.5732], ["N", 0.3319, 0.0, 0.5733], ["N", 0.1637, 0.1662, 0.571], ["N", 0.3336, 0.502, 0.5733], ["N", 0.4962, 0.8326, 0.575], ["N", 0.4953, 0.3343, 0.5722], ["N", 0.6659, 0.6714, 0.5731], ["N", 0.8308, 0.0047, 0.5717], ["N", 0.6649, 0.1658, 0.573], ["N", 0.8298, 0.497, 0.5719], ["N", 0.0003, 0.8304, 0.5739], ["N", 0.0004, 0.3353, 0.5724], ["Ga", 0.1683, 0.6683, 0.5323], ["Ga", 0.3331, 0.9994, 0.5325], ["Ga", 0.1669, 0.1672, 0.531], ["Ga", 0.3338, 0.5009, 0.5323], ["Ga", 0.4991, 0.8332, 0.5331], ["Ga", 0.4992, 0.3338, 0.5317], ["Ga", 0.6664, 0.6676, 0.5323], ["Ga", 0.8322, 0.0008, 0.5314], ["Ga", 0.6663, 0.166, 0.5321], ["Ga", 0.8326, 0.4994, 0.5314], ["Ga", 0.0008, 0.8322, 0.5323], ["Ga", 0.9998, 0.3329, 0.5317], ["N", 0.0, 0.5, 0.5185], ["N", 0.1667, 0.8333, 0.5185], ["N", 0.0, 0.0, 0.5185], ["N", 0.1667, 0.3333, 0.5185], ["N", 0.3333, 0.6667, 0.5185], ["N", 0.3333, 0.1667, 0.5185], ["N", 0.5, 0.5, 0.5185], ["N", 0.6667, 0.8333, 0.5185], ["N", 0.5, 0.0, 0.5185], ["N", 0.6667, 0.3333, 0.5185], ["N", 0.8333, 0.6667, 0.5185], ["N", 0.8333, 0.1667, 0.5185], ["Ga", 0.0, 0.5, 0.4776], ["Ga", 0.1667, 0.8333, 0.4776], ["Ga", 0.0, 0.0, 0.4776], ["Ga", 0.1667, 0.3333, 0.4776], ["Ga", 0.3333, 0.6667, 0.4776], ["Ga", 0.3333, 0.1667, 0.4776], ["Ga", 0.5, 0.5, 0.4776], ["Ga", 0.6667, 0.8333, 0.4776], ["Ga", 0.5, 0.0, 0.4776], ["Ga", 0.6667, 0.3333, 0.4776], ["Ga", 0.8333, 0.6667, 0.4776], ["Ga", 0.8333, 0.1667, 0.4776], ["N", 0.1667, 0.6667, 0.4643], ["N", 0.3333, 1.0, 0.4643], ["N", 0.1667, 0.1667, 0.4643], ["N", 0.3333, 0.5, 0.4643], ["N", 0.5, 0.8333, 0.4643], ["N", 0.5, 0.3333, 0.4643], ["N", 0.6667, 0.6667, 0.4643], ["N", 0.8333, 1.0, 0.4643], ["N", 0.6667, 0.1667, 0.4643], ["N", 0.8333, 0.5, 0.4643], ["N", 0.0, 0.8333, 0.4643], ["N", 1.0, 0.3333, 0.4643], ["Ga", 0.1667, 0.6667, 0.4234], ["Ga", 0.3333, 1.0, 0.4234], ["Ga", 0.1667, 0.1667, 0.4234], ["Ga", 0.3333, 0.5, 0.4234], ["Ga", 0.5, 0.8333, 0.4234], ["Ga", 0.5, 0.3333, 0.4234], ["Ga", 0.6667, 0.6667, 0.4234], ["Ga", 0.8333, 1.0, 0.4234], ["Ga", 0.6667, 0.1667, 0.4234], ["Ga", 0.8333, 0.5, 0.4234], ["Ga", 0.0, 0.8333, 0.4234], ["Ga", 1.0, 0.3333, 0.4234], ["N", 0.0, 0.5, 0.41], ["N", 0.1667, 0.8333, 0.41], ["N", 0.0, 0.0, 0.41], ["N", 0.1667, 0.3333, 0.41], ["N", 0.3333, 0.6667, 0.41], ["N", 0.3333, 0.1667, 0.41], ["N", 0.5, 0.5, 0.41], ["N", 0.6667, 0.8333, 0.41], ["N", 0.5, 0.0, 0.41], ["N", 0.6667, 0.3333, 0.41], ["N", 0.8333, 0.6667, 0.41], ["N", 0.8333, 0.1667, 0.41], ["Ga", 0.0, 0.5, 0.3691], ["Ga", 0.1667, 0.8333, 0.3691], ["Ga", 0.0, 0.0, 0.3691], ["Ga", 0.1667, 0.3333, 0.3691], ["Ga", 0.3333, 0.6667, 0.3691], ["Ga", 0.3333, 0.1667, 0.3691], ["Ga", 0.5, 0.5, 0.3691], ["Ga", 0.6667, 0.8333, 0.3691], ["Ga", 0.5, 0.0, 0.3691], ["Ga", 0.6667, 0.3333, 0.3691], ["Ga", 0.8333, 0.6667, 0.3691], ["Ga", 0.8333, 0.1667, 0.3691], ["N", 0.1667, 0.6667, 0.3558], ["N", 0.3333, 1.0, 0.3558], ["N", 0.1667, 0.1667, 0.3558], ["N", 0.3333, 0.5, 0.3558], ["N", 0.5, 0.8333, 0.3558], ["N", 0.5, 0.3333, 0.3558], ["N", 0.6667, 0.6667, 0.3558], ["N", 0.8333, 1.0, 0.3558], ["N", 0.6667, 0.1667, 0.3558], ["N", 0.8333, 0.5, 0.3558], ["N", 0.0, 0.8333, 0.3558], ["N", 1.0, 0.3333, 0.3558], ["H", 0.3333, 1.0, 0.3344], ["H", 0.1667, 0.1667, 0.3344], ["H", 0.3333, 0.5, 0.3344], ["H", 0.5, 0.8333, 0.3344], ["H", 0.6667, 0.6667, 0.3344], ["H", 0.6667, 0.1667, 0.3344], ["H", 0.8333, 0.5, 0.3344], ["H", 0.0, 0.8333, 0.3344], ["H", 1.0, 0.3333, 0.3344], ["Ga", 0.0012, 0.5005, 0.0005], ["Ga", 0.1715, 0.8349, 0.9995], ["Ga", 0.0001, 0.0016, 0.9971], ["Ga", 0.1676, 0.3341, 0.9994], ["Ga", 0.3346, 0.6665, 0.9999], ["Ga", 0.3355, 0.1653, 0.0002], ["Ga", 0.4985, 0.4954, 0.0005], ["Ga", 0.6668, 0.8285, 0.0002], ["Ga", 0.5038, 0.0002, 0.0015], ["Ga", 0.6675, 0.3323, 0.0012], ["Ga", 0.8323, 0.6645, 0.9988], ["Ga", 0.837, 0.1691, 0.0014], ["N", 0.1682, 0.6672, 0.0132], ["N", 0.3358, 0.0, 0.014], ["N", 0.1686, 0.1675, 0.0123], ["N", 0.3344, 0.5001, 0.0134], ["N", 0.5015, 0.8319, 0.0133], ["N", 0.5009, 0.3312, 0.014], ["N", 0.6666, 0.6614, 0.0137], ["N", 0.833, 0.9987, 0.0127], ["N", 0.6694, 0.1676, 0.014], ["N", 0.8347, 0.5003, 0.0134], ["N", 0.0011, 0.8334, 0.0113], ["N", 0.0044, 0.3364, 0.0144], ["Ga", 0.1669, 0.6668, 0.054], ["Ga", 0.3334, 0.0001, 0.0544], ["Ga", 0.1667, 0.1669, 0.0534], ["Ga", 0.3332, 0.4998, 0.054], ["Ga", 0.5002, 0.8328, 0.0541], ["Ga", 0.4999, 0.3331, 0.0544], ["Ga", 0.6668, 0.6656, 0.0542], ["Ga", 0.8337, 0.9997, 0.0537], ["Ga", 0.6671, 0.167, 0.0545], ["Ga", 0.8338, 0.5006, 0.0541], ["Ga", 0.0, 0.8336, 0.053], ["Ga", 0.0013, 0.3343, 0.0545], ["N", 0.0, 0.5, 0.0676], ["N", 0.1667, 0.8333, 0.0676], ["N", 0.0, 0.0, 0.0676], ["N", 0.1667, 0.3333, 0.0676], ["N", 0.3333, 0.6667, 0.0676], ["N", 0.3333, 0.1667, 0.0676], ["N", 0.5, 0.5, 0.0676], ["N", 0.6667, 0.8333, 0.0676], ["N", 0.5, 0.0, 0.0676], ["N", 0.6667, 0.3333, 0.0676], ["N", 0.8333, 0.6667, 0.0676], ["N", 0.8333, 0.1667, 0.0676], ["Ga", 0.0, 0.5, 0.1085], ["Ga", 0.1667, 0.8333, 0.1085], ["Ga", 0.0, 0.0, 0.1085], ["Ga", 0.1667, 0.3333, 0.1085], ["Ga", 0.3333, 0.6667, 0.1085], ["Ga", 0.3333, 0.1667, 0.1085], ["Ga", 0.5, 0.5, 0.1085], ["Ga", 0.6667, 0.8333, 0.1085], ["Ga", 0.5, 0.0, 0.1085], ["Ga", 0.6667, 0.3333, 0.1085], ["Ga", 0.8333, 0.6667, 0.1085], ["Ga", 0.8333, 0.1667, 0.1085], ["N", 0.1667, 0.6667, 0.1219], ["N", 0.3333, 1.0, 0.1219], ["N", 0.1667, 0.1667, 0.1219], ["N", 0.3333, 0.5, 0.1219], ["N", 0.5, 0.8333, 0.1219], ["N", 0.5, 0.3333, 0.1219], ["N", 0.6667, 0.6667, 0.1219], ["N", 0.8333, 1.0, 0.1219], ["N", 0.6667, 0.1667, 0.1219], ["N", 0.8333, 0.5, 0.1219], ["N", 0.0, 0.8333, 0.1219], ["N", 1.0, 0.3333, 0.1219], ["Ga", 0.1667, 0.6667, 0.1628], ["Ga", 0.3333, 1.0, 0.1628], ["Ga", 0.1667, 0.1667, 0.1628], ["Ga", 0.3333, 0.5, 0.1628], ["Ga", 0.5, 0.8333, 0.1628], ["Ga", 0.5, 0.3333, 0.1628], ["Ga", 0.6667, 0.6667, 0.1628], ["Ga", 0.8333, 1.0, 0.1628], ["Ga", 0.6667, 0.1667, 0.1628], ["Ga", 0.8333, 0.5, 0.1628], ["Ga", 0.0, 0.8333, 0.1628], ["Ga", 1.0, 0.3333, 0.1628], ["N", 0.0, 0.5, 0.1761], ["N", 0.1667, 0.8333, 0.1761], ["N", 0.0, 0.0, 0.1761], ["N", 0.1667, 0.3333, 0.1761], ["N", 0.3333, 0.6667, 0.1761], ["N", 0.3333, 0.1667, 0.1761], ["N", 0.5, 0.5, 0.1761], ["N", 0.6667, 0.8333, 0.1761], ["N", 0.5, 0.0, 0.1761], ["N", 0.6667, 0.3333, 0.1761], ["N", 0.8333, 0.6667, 0.1761], ["N", 0.8333, 0.1667, 0.1761], ["Ga", 0.0, 0.5, 0.217], ["Ga", 0.1667, 0.8333, 0.217], ["Ga", 0.0, 0.0, 0.217], ["Ga", 0.1667, 0.3333, 0.217], ["Ga", 0.3333, 0.6667, 0.217], ["Ga", 0.3333, 0.1667, 0.217], ["Ga", 0.5, 0.5, 0.217], ["Ga", 0.6667, 0.8333, 0.217], ["Ga", 0.5, 0.0, 0.217], ["Ga", 0.6667, 0.3333, 0.217], ["Ga", 0.8333, 0.6667, 0.217], ["Ga", 0.8333, 0.1667, 0.217], ["N", 0.1667, 0.6667, 0.2304], ["N", 0.3333, 1.0, 0.2304], ["N", 0.1667, 0.1667, 0.2304], ["N", 0.3333, 0.5, 0.2304], ["N", 0.5, 0.8333, 0.2304], ["N", 0.5, 0.3333, 0.2304], ["N", 0.6667, 0.6667, 0.2304], ["N", 0.8333, 1.0, 0.2304], ["N", 0.6667, 0.1667, 0.2304], ["N", 0.8333, 0.5, 0.2304], ["N", 0.0, 0.8333, 0.2304], ["N", 1.0, 0.3333, 0.2304], ["H", 0.3333, 1.0, 0.2517], ["H", 0.1667, 0.1667, 0.2517], ["H", 0.3333, 0.5, 0.2517], ["H", 0.5, 0.8333, 0.2517], ["H", 0.6667, 0.6667, 0.2517], ["H", 0.6667, 0.1667, 0.2517], ["H", 0.8333, 0.5, 0.2517], ["H", 0.0, 0.8333, 0.2517], ["H", 1.0, 0.3333, 0.2517], ["Ga", 0.9473, 0.0043, 0.9258], ["O", 0.2972, 0.2156, 0.7185], ["Ti", 0.9983, 0.3461, 0.9435], ["O", 0.5167, 0.0099, 0.963], ["Ga", 0.8587, 0.1642, 0.7716], ["O", 0.3664, 0.1601, 0.962], ["O", 0.177, 0.8519, 0.8653], ["O", 0.6935, 0.8904, 0.6241], ["O", 0.768, 0.5107, 0.7717], ["O", 0.8136, 0.9045, 0.6817], ["O", 0.5821, 0.9143, 0.8026], ["Ga", 0.3094, 0.8728, 0.8405], ["O", 0.8405, 0.1952, 0.6257], ["Ga", 0.1874, 0.9031, 0.663], ["O", 0.049, 0.2106, 0.7139], ["O", 0.7913, 0.6126, 0.6222], ["O", 0.9948, 0.1617, 0.6636], ["Ti", 0.6976, 0.61, 0.7985], ["Ti", 0.3297, 0.5183, 0.9376], ["O", 0.0442, 0.6926, 0.9168], ["O", 0.2194, 0.8473, 0.9619], ["Ti", 0.1562, 0.424, 0.782], ["O", 0.4437, 0.7216, 0.7338], ["O", 0.0874, 0.9979, 0.9017], ["Ti", 0.5359, 0.1684, 0.8766], ["O", 0.7876, 0.9771, 0.766], ["Ga", 0.8688, 0.873, 0.7531], ["O", 0.334, 0.8543, 0.9172], ["O", 0.0206, 0.9862, 0.732], ["O", 0.919, 0.5133, 0.8308], ["O", 0.9911, 0.0152, 0.6206], ["O", 0.1544, 0.2257, 0.8634], ["O", 0.7792, 0.2063, 0.8033], ["O", 0.8645, 0.3688, 0.917], ["O", 0.0533, 0.4935, 0.7692], ["O", 0.0589, 0.4531, 0.6704], ["O", 0.3738, 0.0375, 0.6706], ["O", 0.2632, 0.4038, 0.7488], ["O", 0.7961, 0.2634, 0.7483], ["Ga", 0.9009, 0.5783, 0.6863], ["O", 0.3561, 0.7948, 0.6816], ["O", 0.223, 0.1017, 0.7703], ["O", 0.4935, 0.0293, 0.626], ["O", 0.8455, 0.791, 0.7877], ["Ti", 0.7953, 0.4798, 0.9401], ["O", 0.8658, 0.5438, 0.7234], ["O", 0.8058, 0.8285, 0.9159], ["O", 0.8083, 0.6361, 0.9599], ["O", 0.4648, 0.457, 0.9622], ["Ti", 0.6742, 0.6869, 0.9358], ["O", 0.6647, 0.5088, 0.828], ["O", 0.1182, 0.0204, 0.6706], ["Ga", 0.9087, 0.3524, 0.8275], ["O", 0.5677, 0.5449, 0.7679], ["O", 0.2796, 0.8772, 0.7431], ["O", 0.652, 0.4775, 0.9205], ["O", 0.0465, 0.2329, 0.77], ["Ti", 0.2007, 0.7031, 0.9343], ["O", 0.3253, 0.6548, 0.9612], ["O", 0.075, 0.7122, 0.6742], ["Ti", 0.1688, 0.1866, 0.7441], ["O", 0.5081, 0.3347, 0.6673], ["Ti", 0.4731, 0.3211, 0.9377], ["Ga", 0.9058, 0.3622, 0.6448], ["Ga", 0.4798, 0.9494, 0.6618], ["Ga", 0.459, 0.1779, 0.6431], ["O", 0.6153, 0.7139, 0.8138], ["O", 0.2697, 0.9035, 0.8043], ["O", 0.8756, 0.678, 0.873], ["Ga", 0.7894, 0.5139, 0.8541], ["O", 0.4939, 0.6213, 0.9204], ["O", 0.5222, 0.5242, 0.7163], ["Ti", 0.3015, 0.9888, 0.7725], ["Ti", 0.6021, 0.181, 0.7411], ["O", 0.0127, 0.0257, 0.9602], ["O", 0.4905, 0.0526, 0.842], ["O", 0.0761, 0.353, 0.8171], ["O", 0.8013, 0.4243, 0.6634], ["O", 0.3478, 0.5842, 0.7864], ["O", 0.6674, 0.345, 0.9622], ["O", 0.5065, 0.5049, 0.6255], ["Ti", 0.6775, 0.5216, 0.7381], ["Ga", 0.7525, 0.9007, 0.8044], ["O", 0.7486, 0.6116, 0.678], ["O", 0.3297, 0.3167, 0.9166], ["Ti", 0.387, 0.0058, 0.9423], ["Ga", 0.8896, 0.4621, 0.7552], ["Ga", 0.3918, 0.5428, 0.648], ["O", 0.9934, 0.5041, 0.9612], ["O", 0.5906, 0.3316, 0.7285], ["Ga", 0.155, 0.6414, 0.6463], ["O", 0.6592, 0.7835, 0.9635], ["O", 0.1874, 0.8172, 0.6278], ["Ga", 0.1081, 0.3318, 0.6848], ["O", 0.5361, 0.6752, 0.6701], ["O", 0.9351, 0.1659, 0.9139], ["Ti", 0.6682, 0.4825, 0.6447], ["O", 0.1618, 0.3621, 0.9608], ["O", 0.5073, 0.1111, 0.7756], ["O", 0.8701, 0.2174, 0.9645], ["O", 0.8986, 0.0237, 0.8244], ["Ti", 0.0362, 0.802, 0.8887], ["O", 0.2938, 0.4007, 0.6749], ["O", 0.6418, 0.0909, 0.8921], ["O", 0.2991, 0.1496, 0.6236], ["Ti", 0.236, 0.1755, 0.8887], ["Ga", 0.0126, 0.1844, 0.8406], ["Ti", 0.7926, 0.02, 0.6495], ["Ga", 0.4161, 0.3566, 0.6966], ["Ti", 0.6783, 0.7187, 0.6921], ["O", 0.367, 0.1659, 0.8694], ["Ga", 0.5864, 0.0781, 0.8092], ["O", 0.1768, 0.3177, 0.623], ["O", 0.8985, 0.2461, 0.8586], ["O", 0.4752, 0.1672, 0.9167], ["Ti", 0.8209, 0.2155, 0.8944], ["Ti", 0.1318, 0.1494, 0.6389], ["O", 0.6217, 0.3196, 0.6227], ["Ga", 0.3909, 0.8442, 0.7195], ["O", 0.6677, 0.0363, 0.6689], ["O", 0.0102, 0.5145, 0.6219], ["O", 0.5422, 0.0327, 0.7205], ["O", 0.3435, 0.7302, 0.8397], ["Ga", 0.4529, 0.7272, 0.8134], ["O", 0.3088, 0.6325, 0.6287], ["O", 0.1853, 0.5259, 0.9197], ["O", 0.7562, 0.7258, 0.7294], ["Ga", 0.9931, 0.034, 0.6957], ["O", 0.6864, 0.3314, 0.8692], ["Ti", 0.426, 0.5701, 0.7505]]}, "definitions": "The barrier for holes is the channel's valence edge less the insulator's, and that for electrons is the insulator's conduction edge less the channel's. By our own rule, the glass's valence edge passes over one filled level for every 20 anions, which in oxides usually puts it 0.2 to 0.7 eV under the highest, and with nitrogen can put it further. Its conduction edge passes over up to as many empty levels that are spread over fewer than ten atoms.", "run_times": ["r²SCAN and HSE06 on the channel's crystal (4 atoms): 11 s on 16 vCPUs (Intel Xeon).", "melt, quench and vibrations of the glass with PET-MAD, 6 runs (110 atoms): 2,395 to 4,242 s each on 4 vCPUs (AMD EPYC).", "r²SCAN relaxation of the glass in the DFT code, 6 runs (110 atoms): 220 to 949 s each on 16 vCPUs (AMD EPYC, Intel Xeon).", "levels of the glass in the DFT code, once with HSE06 and twice with dielectric-dependent PBE0, 6 runs (110 atoms): 337 to 811 s each on 16 vCPUs (AMD EPYC, Intel Xeon).", "melt and quench of the insulator on the channel with PET-MAD, 10 runs (298 atoms): 1,313 to 3,995 s each on 16 vCPUs (AMD EPYC).", "r²SCAN relaxation of the stack in the DFT code, 10 runs (388 atoms): 350 to 1,284 s each on 16 vCPUs (AMD EPYC, Intel Xeon)."]}